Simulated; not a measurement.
{"formula": "NaZn4As3", "space_group": "R-3m", "property": "infrared spectrum", "method": {"name": "r²SCAN, from the harmonic vibrations at Γ and the Born charges", "program": "dft", "known_error": "In our tests of r²SCAN on 200 measured infrared and Raman lines of 41 crystals, half of the frequencies were within 1.6% and nine in ten within 7%, soft ones worst, but no intensity was compared with a measurement."}, "notes": ["By symmetry, the optical modes are 3A1g + 3Eg, seen in Raman spectra alone; and 4A2u + 4Eu, seen in infrared spectra alone.", "Only a few kinds of bond are examined in naming a mode's motion, so it may also stretch others.", "The lines are at their harmonic, transverse frequencies. Stability away from Γ wasn't calculated. Intensities are areas, averaged over directions and for a mole of the formula as it's written. A relative one has the largest as 100, and is null where symmetry forbids the line. Brackets give the direction of the field that is absorbed. Only the main shares of the kinetic energy are given."], "caution": "The crystal's structure or ground state is in some doubt; see the notes after the results.", "structure": {"cell": {"a": 4.134, "c": 32.785}, "sites": [["Na", "3a", 0, 0, 0], ["Zn", "6c", 0, 0, 0.1992], ["Zn", "6c", 0, 0, 0.4084], ["As", "3b", 0, 0, 0.5], ["As", "6c", 0, 0, 0.2737]], "relaxed_in": "r²SCAN", "starting_structure": "a measured one from the Crystallography Open Database"}, "values": {"infrared_active_lines": 8, "strongest_line_cm-1": 112, "its_intensity_km_per_mol": 1232, "total_intensity_km_per_mol": 2451, "highest_polar_longitudinal_frequency_cm-1": 255, "lines": [{"frequency_cm-1": 37, "symmetry": "Eu (⊥ c)", "relative_intensity": 4, "raman_active": false, "kinetic_energy": "Zn 64%, As 31%"}, {"frequency_cm-1": 46, "symmetry": "A2u (∥ c)", "relative_intensity": 9, "raman_active": false, "kinetic_energy": "Zn 81%, As 16%"}, {"frequency_cm-1": 50, "symmetry": "Eg", "relative_intensity": null, "raman_active": true, "kinetic_energy": "As 52%, Zn 48%"}, {"frequency_cm-1": 71, "symmetry": "A1g", "relative_intensity": null, "raman_active": true, "kinetic_energy": "Zn 95%"}, {"frequency_cm-1": 110, "symmetry": "Eg", "relative_intensity": null, "raman_active": true, "kinetic_energy": "Zn 99%"}, {"frequency_cm-1": 112, "symmetry": "Eu (⊥ c)", "relative_intensity": 100, "raman_active": false, "kinetic_energy": "As 72%, Zn 25%", "motion": "stretches Zn–As"}, {"frequency_cm-1": 114, "symmetry": "A1g", "relative_intensity": null, "raman_active": true, "kinetic_energy": "As 53%, Zn 47%"}, {"frequency_cm-1": 127, "symmetry": "Eu (⊥ c)", "relative_intensity": 2, "raman_active": false, "kinetic_energy": "Na 88%"}, {"frequency_cm-1": 137, "symmetry": "A2u (∥ c)", "relative_intensity": 13, "raman_active": false, "kinetic_energy": "As 63%, Na 27%"}, {"frequency_cm-1": 182, "symmetry": "A2u (∥ c)", "relative_intensity": 11, "raman_active": false, "kinetic_energy": "Na 63%, As 32%"}, {"frequency_cm-1": 213, "symmetry": "A2u (∥ c)", "relative_intensity": 13, "raman_active": false, "kinetic_energy": "Zn 53%, As 45%", "motion": "stretches Zn–As"}, {"frequency_cm-1": 235, "symmetry": "Eu (⊥ c)", "relative_intensity": 48, "raman_active": false, "kinetic_energy": "Zn 53%, As 47%", "motion": "stretches Zn–As"}, {"frequency_cm-1": 236, "symmetry": "Eg", "relative_intensity": null, "raman_active": true, "kinetic_energy": "Zn 53%, As 47%", "motion": "stretches Zn–As"}, {"frequency_cm-1": 240, "symmetry": "A1g", "relative_intensity": null, "raman_active": true, "kinetic_energy": "Zn 58%, As 42%", "motion": "stretches Zn–As"}]}, "ground_state": {"method": "r²SCAN", "program": "dft", "energy_above_hull_meV_per_atom": 0, "magnetic_order": "none"}, "notes_on_the_results": {"notes": ["The Born charges, as means over directions and each element's atoms, are 1.58 for Na, 1.98 for Zn and −3.17 for As. A line's dipole needn't follow from the mean Born charges, since their principal values run from 1.13 to 2.46 for Na, from 1.01 to 2.74 for Zn and from −5.14 to −2.23 for As.", "The remaining notes are on the crystal's structure and ground state.", "In r²SCAN, a gap as narrow as this crystal's is often half the real one, or less."]}, "run_times": {"this_property": ["r²SCAN DFPT Γ-point phonons, permittivity and Born charges with their ground state (8 atoms, 338 k-points, further k-points of its own for the field's response): 2.2 min on 16 vCPUs (AMD EPYC).", "r²SCAN DFPT Γ-point phonons with their ground state (8 atoms, 1,024 k-points): 87 s on 16 vCPUs (AMD EPYC).", "Together these used 58 vCPU-minutes."]}}